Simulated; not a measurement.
{"formula": "TlMgPS4", "space_group": "P2_1/m", "property": "refractive index and optical absorption", "method": {"name": "r²SCAN by independent particles, moved to HSE06's gap, without excitons, local fields, phonons or spin–orbit coupling", "program": "dft", "known_error": "In our tests on 54 crystals with direct gaps over 1.2 eV, it missed the refractive index measured below the gap by 3% on average, while Abbe numbers were about a quarter too high, and absorption near the edge was often only half the measured."}, "notes": ["Local fields, which are strong in a molecule or a molecular ion, would lower the index most along its bonds, and can halve the birefringence. If p, d or f levels of Tl form a band edge, spin–orbit coupling mixes them, which can brighten a weak or forbidden transition, though not one that parity forbids, and can shrink the spread between polarisations.", "The onsets share the error of HSE06's gap. In our tests on 150 semiconductors to which it gave 1 to 4 eV, HSE06 missed the measured gap by 0.3 eV on average, and was up to about 1 eV too narrow in ionic ones.", "Coordinates of k are in the reciprocal axes of the conventional cell.", "The remaining notes are on the crystal's structure and ground state.", "The gap in r²SCAN is typically 20 to 30% too narrow, by our tests.", "With spin–orbit coupling a gap in r²SCAN is usually too narrow, so it needn't be nearer the real one than the gap without."], "caution": "Some of these results are doubtful; see the notes after them.", "values": {"refractive_index_at_long_wavelengths": 2.35, "electronic_permittivity": 5.55, "refractive_index_at_589_nm": 2.48, "refractive_index_at_589_nm_by_polarisation": {"nearly perpendicular to the bc plane": 2.43, "along b": 2.45, "at 5° from c": 2.55}, "birefringence_at_long_wavelengths": 0.088, "birefringence_at_589_nm": 0.117, "abbe_number": 15, "onset_of_direct_absorption_at_1_per_μm_eV": 3.35, "onset_above_band_gap_eV": 0.61, "onset_of_direct_absorption_at_10_per_μm_eV": 3.85, "direct_absorption_at_589_nm_per_μm": 0, "efficiency_of_an_ideal_solar_cell_0.5_μm_thick_by_direct_absorption_percent": 2.2}, "structure": {"cell": {"a": 6.113, "b": 6.616, "c": 8.502, "beta": 107.91}, "sites": [["Tl", "2e", 0.2362, 0.25, 0.065], ["Mg", "2e", 0.2336, 0.25, 0.5525], ["P", "2e", 0.7823, 0.25, 0.6663], ["S", "2e", 0.5653, 0.25, 0.4318], ["S", "2e", 0.594, 0.25, 0.8257], ["S", "4f", 0.0037, 0.0071, 0.7029]], "relaxed_in": "r²SCAN", "starting_structure": "a calculated one from the Alexandria database"}, "ground_state": {"method": "r²SCAN", "program": "dft", "energy_above_hull_meV_per_atom": 32, "magnetic_order": "none"}, "notes_on_the_results": {"notes": ["Every transition is moved up by 0.53 eV, which makes the least direct gap 2.82 eV, as in HSE06. The band gap in HSE06 is 2.75 eV, and without phonons nothing is absorbed between the two.", "The transition across r²SCAN's least direct gap, at the zone-boundary point k = (0, 0, 0.5), is forbidden or nearly so: its Kane energy 2|p|²/m is under 0.01 eV. The first transition at that point whose mean Kane energy is 1 eV or more lies 1.53 eV higher.", "Direct absorption that is under 1 per μm, but can still matter in a thick piece, begins at the least direct gap of 2.82 eV.", "Some polarisation reaches 1 per μm at 3.30 eV, and at 3.55 eV all of them do, a spread of 0.26 eV. The first polarisation lies along b and the last perpendicular to the bc plane, 90° apart.", "Up to 10 eV, the mean ε₂, smoothed by 0.1 eV, has a peak of 8.8 at 5.9 eV.", "Sunlight (AM1.5G) offers 3.5 mA/cm² above the band gap of 2.75 eV, of which a film 500 nm thick on a mirror, with no reflection at its front, absorbs 1.0 by direct transitions. With only the radiative loss of a perfect absorber with that gap, a film's efficiency would be 2.2%.", "Spin–orbit coupling, which is left out, narrows the least direct gap by 0.11 eV, and may move the onsets by as much. The Abbe number would be lower, with the edge so near to blue light."]}, "run_times": {"this_property": ["HSE06 single point with band energies (14 atoms, 30 k-points, bands at 5 k-points): 19 s on 16 vCPUs (Intel Xeon).", "r²SCAN single point with independent-particle optics (14 atoms, 60 k-points, 113 bands, k·p interpolation between the k-points): 95 s on 4 vCPUs (Intel Xeon).", "r²SCAN single point with independent-particle optics (14 atoms, 60 k-points, 1 k-point for the optics, 25 empty bands): 35 s on 4 vCPUs (Intel Xeon).", "Together these used 14 vCPU-minutes."]}}